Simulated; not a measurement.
{"formula": "Sr2LaIrO6", "space_group": "R-3", "property": "electric field gradients and quadrupole couplings", "method": {"name": "r²SCAN", "program": "dft", "known_error": "These runs use the DFT code's usual PAW data, as the ground state did."}, "notes": ["The gradients are for atoms at rest. Vzz is the tensor's principal value of largest size. A coupling is the size of eQVzz/h, for the isotope's tabulated quadrupole moment Q (Stone, IAEA, INDC(NDS)-0833, 2021).", "Spin–orbit coupling is left out, which can move the gradients at and beside Ir. In our tests it moved some heavy elements' by next to nothing, and Bi's in Bi₂Se₃ by over half.", "The gradients are those of the magnetic state, whose order, uneven filling of the orbitals or slight distortion can give a site a gradient or an asymmetry that the structure's symmetry forbids. Where it makes a site's atoms differ, the largest is given. An NQR line leaves out the hyperfine field of that order, which would split it.", "The gradient at Ir depends on how its open d shell is filled, which spin–orbit coupling, left out here, can change. In our tests on four salts of Fe with nearly degenerate d orbitals, the splittings were mostly 1.6 to 3 times too large.", "The remaining notes are on the crystal's structure and ground state.", "Without a U, r²SCAN can turn an insulating oxide or halide with moments into a metal.", "The magnetic orders were compared without spin–orbit coupling, which is strong on Ir, and can change which is lowest.", "r²SCAN can give a metal moments that are too large, or that the real one lacks, and can choose the wrong order."], "caution": "Some of these results are doubtful; see the notes after them.", "values": {"sites": {"Sr": {"Vzz_1e21_V_per_m2": 4.64, "asymmetry": 0.0, "isotope": "87Sr", "quadrupole_coupling_size_MHz": 34.2, "highest_NQR_line_MHz": 5.7}, "La": {"Vzz_1e21_V_per_m2": 12.2, "asymmetry": 0.0, "isotope": "139La", "quadrupole_coupling_size_MHz": 60.6, "highest_NQR_line_MHz": 13.0}, "Ir": {"Vzz_1e21_V_per_m2": -28.1, "asymmetry": 0.0, "Vzz_axis": "along c", "isotope": "191Ir", "quadrupole_coupling_size_MHz": 554, "highest_NQR_line_MHz": 277}, "O": {"Vzz_1e21_V_per_m2": 6.89, "asymmetry": 0.12, "isotope": "17O", "quadrupole_coupling_size_MHz": 4.27, "highest_NQR_line_MHz": 1.28}}}, "structure": {"cell": {"a": 6.058, "c": 13.977}, "sites": [["Sr", "6c", 0, 0, 0.2637], ["La", "3a", 0, 0, 0], ["Ir", "3b", 0, 0, 0.5], ["O", "18f", 0.0402, 0.4351, 0.2467]], "relaxed_in": "r²SCAN", "starting_structure": "a calculated one, made by putting other elements into a structure from the Materials Project or the Crystallography Open Database and relaxing it with the learned potential PET-OMat"}, "ground_state": {"method": "r²SCAN", "program": "dft", "energy_above_hull_meV_per_atom": 40, "magnetic_order": "ferromagnetic"}, "notes_on_the_results": {"notes": ["By Löwdin's projections in the DFT code, Ir's d orbitals hold 6.72 electrons, and dxy + dx²−y² − (dxz + dyz)/2 − dz² is −0.37, with z along the axis of Vzz. These counts move charge from anions to cations, so they compare only between sites with like neighbours, and to about 0.03 electron. A positive imbalance makes Vzz more positive, but uneven p orbitals, which aren't counted, often outweigh it.", "The gradient at Ir is less sure than the known error says.", "At Sr, La and O, a coarser mesh of k-points may change the gradient by up to a quarter, or by 0.04 × 10²¹ V/m² where it is small.", "The remaining notes are on the crystal's structure and ground state.", "Another structure of this formula, one built by analogy with a form of Sr₂CeIrO₆, in space group P2_1/c, lies 6 meV per atom below the crystal.", "The Ir ions lie on a symmetry axis and, by a rough count from the net moment, may have their d level partly filled. Uniform strains that split it led to no clearly lower state, but no run started from a Jahn–Teller distortion that alternates from ion to ion. So r²SCAN could have missed a gap that needs such a distortion, or an order of the orbitals or charges.", "By the formula's charges, its Ir has four 5d electrons, and in an octahedron spin–orbit coupling usually leaves such an ion with no moment (J = 0). So the real crystal may well have no moments on Ir, and no order of them. In our tests K₂OsBr₆ and Ba₂YIrO₆ kept their moments even with the coupling, though both are really non-magnetic (Warzanowski et al., doi:10.1103/PhysRevB.108.125120, 2023; and Hammerath et al., arXiv:1707.06027, 2017)."]}, "run_times": {"this_property": ["r²SCAN single point with electric field gradients (10 atoms, 14×14×14 k-mesh, spin-polarised): 1.9 min on 16 vCPUs (Intel Xeon).", "r²SCAN single point with electric field gradients on a coarser k-mesh as a check (10 atoms, 11×11×11 k-mesh, spin-polarised): 89 s on 16 vCPUs (Intel Xeon).", "r²SCAN single point (10 atoms, 768 k-points, spin-polarised): 29 s on 16 vCPUs (AMD EPYC).", "Together these used 63 vCPU-minutes."]}}